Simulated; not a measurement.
{"formula": "Y4RuGa12", "space_group": "Im-3m", "property": "Bader charges", "method": {"name": "r²SCAN, with Bader's analysis of the density", "program": "our DFT code", "known_error": "In our tests on over 100 crystals, our DFT code's and VASP's mean charges of an element differed by 0.01 e in the median, and by about 0.3 e at most, in perchlorates, where our DFT code's match a calculation with all the electrons."}, "notes": ["Sites are numbered by element in the order of the structure's list, and are given only where an element's atoms differ by 0.05 e or more.", "A Bader charge is not an oxidation state: in a salt it's usually smaller, and in an alloy it also counts how the atoms share the space.", "Our own script averages the atoms' charges, and gives any maximum of the density on a bond between two like atoms of a non-metal or metalloid to those atoms.", "Electrons between the atoms, as in an electride, count as an atom's unless the density has a maximum there."], "structure": {"cell": {"a": 8.568}, "sites": [["Y", "8c", 0.25, 0.25, 0.25], ["Ru", "2a", 0, 0, 0], ["Ga", "12d", 0.25, 0, 0.5], ["Ga", "12e", 0.291, 0, 0]], "relaxed_in": "r²SCAN", "starting_structure": "a calculated one from the Alexandria database"}, "values": {"mean_charges_e": {"Y": 1.56, "Ru": -0.88, "Ga": -0.45}, "charges_of_unlike_sites_e": {"Ga1": -0.53, "Ga2": -0.36}, "mean_basin_volumes_Å3": {"Y": 15.4, "Ru": 20.9, "Ga": 19.3}}, "ground_state": {"method": "r²SCAN", "program": "our DFT code", "energy_above_hull_meV_per_atom": 30, "magnetic_order": "none"}, "run_times": {"this_property": ["Our DFT code, r²SCAN single point with Bader charges (17 atoms, 7×7×7 k-mesh): 31 s on 4 vCPUs (AMD EPYC)."]}}